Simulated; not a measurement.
{"material": "amorphous SiO₂/largely crystalline HfO₂ with an oxide layer of 50% B and 50% Ca, at 10.9×10¹⁴ cations/cm²", "family": "thinner and thicker dipole layers between amorphous silica and largely crystalline hafnia", "design": {"dopant": "B", "codopant": "Ca", "share": 50, "cations": 12}, "added_cations_1e14_per_cm2": {"B": 5.44, "Ca": 5.44}, "method": "Learned potentials made this structure. NEP89 quenched the two films, and PET-MAD relaxed them, and then, with every mass set to 25 u, melted the middle of the stack at 5000 K, held it at 3200 K for 4.5 ps, cooled it to 1400 K in 9 ps and then to 100 K, and relaxed it. r²SCAN at 500 eV (PAW, Γ point, dipole correction) then relaxed it for up to 12 steps, towards 0.12 eV/Å. Atoms tagged 0 stayed where the potentials put them, and those tagged 2 moved as one body. The undoped stacks' and crystalline oxides' values were calculated beforehand in the DFT code, with the same PAW files. A threshold shift is the vacuum step of a blank, which is the same stack with a layer of HfO₂, less this stack's. The blank's layer has as many cations as this one. What HSE06 adds to the blank is taken from a blank with eight. No cell was tested for whether bonds still join the silica to the hafnia.", "check_against_measurements": "At this dose the method failed its check. With La, Al and Y, mean shifts from the blank were 0.37 V off, where predicting no shift gives 0.29, though the three came out in the measured order. From the stack with no layer, which wasn't the check's zero, they were 0.20 V off. The measured values were interpolated or scaled from other doses, and the other elements and quantities are unchecked at this one. No measured shift was compared for B. No measured shift was compared for Ca.", "limits": "There is no silicon channel, gate metal or fixed charge, and the layer was put at the interface by hand. The potentials have no explicit long-range electrostatics. PET-MAD's energies favour large dipoles more than r²SCAN's do, so it probably exaggerates differences between layers. The slab's free faces can set its gap. The melt's height is fixed by an assumed volume for each oxide, which the added thickness mostly repeats.", "note": "This is one small glass. Its step scatters from glass to glass by 0.6 to 1.2 V, depending on the layer, so only the mean of many is a prediction. A state's shares are as the DFT code divides it among the atoms, and another division would give other shares.", "zero_of_the_shifts": "The blank only adds HfO₂ to HfO₂, which should shift nothing, yet its vacuum step lies 0.41 ± 0.05 V from that of the stack with no layer, for an unknown cause. So the zero of these shifts is unsure by about that much, and those from the blank were mostly more negative than the measured ones.", "threshold_shift_of_all_cells_V": {"mean": -0.853, "standard_error": 0.074, "cells": 128, "mean_from_the_stack_with_no_layer": -0.443}, "r2SCAN": {"vacuum_step_hafnia_less_silica_eV": 0.32, "slab_gap_eV": 3.624, "highest_filled_state_shares": {"O": 0.95, "Si": 0.0, "Hf": 0.04, "Ca": 0.0, "B": 0.0}, "lowest_empty_state_shares": {"O": 0.62, "Si": 0.35, "Hf": 0.0, "Ca": 0.02, "B": 0.01}, "threshold_shift_V": -1.667, "largest_force_left_eV_per_angstrom": 0.109, "dopants": {"B": {"effective_coordination_number": 2.71, "oxygen_bond_angstrom": 1.353, "share_of_its_oxygens_on_Si": 0.13, "share_of_its_oxygens_on_Hf": 0.53}, "Ca": {"effective_coordination_number": 4.83, "oxygen_bond_angstrom": 2.314, "share_of_its_oxygens_on_Si": 0.27, "share_of_its_oxygens_on_Hf": 0.65}}, "Si_O_Si_bridges": 45, "oxygens_on_one_Si": 6, "O_O_bonds": 0}, "HSE06_on_that_structure": {"vacuum_step_hafnia_less_silica_eV": 0.316, "slab_gap_eV": 4.538}, "structure_from_the_learned_potentials": {"cell_angstrom": [10.5, 10.5, 30.0], "elements": "O Si Si Si O O O Si O O O O O O O Si O O Si Si O O Si O O Si O O Si O Si O Si O Si O O O Si O O O O O Si Si O O O Si O O O O Si O O Si O O O O O Si O Si O Si Si Si O O O O Hf O O O Hf Hf O Hf O Hf Hf O O Hf O O O O Hf O O O O Hf Hf O O O Hf O O Hf O O O O Hf O Hf Hf O O Hf Hf Hf O O O O O O O O O Hf O O Hf Hf Hf Hf O O O O Hf O O O O O O Ca O B O B O O Ca O Ca O O B Ca O O O B Ca Ca O B O O B", "tags": "000101011001010100111011011100010111100000010000100101010111101011000101121212111112222212121112122222221121222112121211212212111121221211222111111111111111111111111111111", "positions_angstrom": [[7.743, 0.365, 5.824], [9.655, 6.299, 8.443], [7.18, 1.645, 6.699], [8.478, 6.81, 11.387], [1.966, 5.513, 6.026], [2.987, 3.819, 10.082], [10.245, 7.582, 7.658], [2.442, 9.464, 10.594], [1.858, 0.405, 11.119], [6.762, 8.245, 5.63], [7.498, 1.3, 8.277], [9.842, 0.04, 10.455], [8.402, 5.485, 7.792], [3.86, 0.17, 15.461], [0.429, 5.288, 8.364], [9.317, 1.243, 13.752], [3.124, 0.401, 7.051], [3.268, 7.054, 7.788], [1.532, 8.175, 13.034], [3.774, 3.562, 11.519], [7.019, 6.096, 11.245], [9.973, 4.476, 6.073], [5.395, 6.239, 11.379], [5.28, 7.504, 12.397], [5.882, 6.712, 7.617], [10.419, 5.707, 13.565], [8.521, 8.417, 11.613], [7.227, 10.225, 10.404], [1.796, 0.036, 7.92], [5.55, 1.588, 6.5], [4.544, 6.226, 8.375], [1.574, 8.338, 11.384], [3.195, 3.532, 8.467], [9.301, 6.558, 10.013], [0.887, 2.994, 12.381], [8.279, 2.404, 14.134], [0.097, 4.257, 12.919], [1.057, 1.199, 8.815], [6.973, 10.341, 8.826], [4.412, 6.795, 5.49], [4.245, 4.676, 7.993], [9.366, 8.758, 5.638], [4.045, 2.17, 8.576], [4.853, 2.435, 11.764], [7.913, 9.271, 6.219], [8.308, 4.665, 6.395], [7.144, 5.593, 5.591], [2.264, 9.379, 8.966], [2.469, 3.235, 12.527], [2.872, 6.86, 6.211], [5.365, 10.351, 8.468], [4.75, 6.565, 9.935], [7.734, 9.245, 7.868], [3.972, 9.41, 11.17], [6.051, 6.814, 6.005], [0.332, 2.547, 10.925], [7.751, 3.126, 6.369], [8.576, 9.974, 11.276], [0.622, 9.159, 13.871], [3.088, 8.487, 13.503], [1.213, 6.605, 13.284], [1.903, 3.441, 7.455], [9.096, 6.283, 12.813], [0.908, 4.65, 6.932], [4.541, 4.988, 11.955], [4.404, 8.828, 12.624], [0.64, 10.018, 6.949], [0.274, 8.526, 6.458], [4.538, 0.976, 7.618], [0.596, 1.069, 10.334], [1.712, 7.989, 5.82], [5.198, 9.923, 13.588], [8.72, 7.502, 20.64], [2.11, 5.814, 22.688], [9.99, 2.262, 20.409], [10.084, 2.319, 22.482], [3.396, 7.601, 20.722], [2.111, 9.315, 22.691], [4.332, 2.366, 20.28], [4.478, 5.873, 20.39], [8.378, 9.325, 18.961], [9.78, 5.763, 20.353], [0.6, 2.524, 18.686], [3.577, 9.313, 24.089], [6.241, 0.57, 22.987], [7.356, 2.321, 22.689], [4.829, 5.819, 22.505], [6.241, 7.568, 22.987], [9.467, 3.683, 16.372], [4.872, 0.567, 24.461], [5.807, 6.076, 18.819], [7.687, 4.07, 24.506], [7.247, 7.631, 19.283], [5.914, 4.054, 20.639], [3.274, 8.908, 18.492], [7.354, 9.32, 22.692], [8.626, 0.803, 20.418], [3.577, 2.313, 24.089], [8.834, 2.318, 24.07], [10.126, 7.569, 24.436], [7.686, 0.571, 24.504], [10.082, 5.818, 22.482], [3.576, 5.813, 24.087], [4.828, 9.319, 22.506], [0.714, 7.648, 20.908], [8.356, 1.956, 16.328], [2.429, 7.563, 24.505], [5.849, 9.225, 18.819], [2.429, 4.064, 24.505], [4.872, 7.565, 24.462], [0.997, 0.564, 22.97], [3.146, 5.998, 18.669], [9.899, 9.395, 20.366], [0.997, 4.063, 22.967], [3.462, 0.556, 20.272], [2.428, 0.563, 24.51], [7.095, 4.186, 19.002], [8.834, 5.817, 24.069], [1.933, 4.232, 18.911], [3.332, 4.223, 20.581], [10.127, 4.065, 24.438], [3.86, 6.208, 15.609], [10.124, 0.568, 24.437], [4.872, 4.067, 24.463], [5.986, 7.58, 20.881], [4.83, 2.32, 22.506], [6.019, 0.405, 20.873], [5.498, 1.797, 18.761], [4.49, 9.361, 20.385], [0.47, 8.955, 18.698], [2.112, 2.312, 22.691], [1.896, 7.606, 19.264], [0.996, 7.564, 22.967], [8.833, 9.318, 24.069], [7.081, 0.54, 19.131], [7.356, 5.819, 22.69], [0.593, 5.974, 18.896], [8.679, 3.977, 20.302], [7.687, 7.568, 24.504], [6.241, 4.069, 22.988], [10.082, 9.318, 22.482], [9.542, 0.519, 15.169], [0.61, 0.56, 20.852], [0.712, 4.077, 20.755], [7.368, 10.459, 16.77], [3.232, 2.796, 18.57], [1.674, 0.402, 14.781], [10.198, 5.559, 15.191], [0.096, 4.459, 16.16], [7.795, 2.428, 18.26], [0.485, 1.532, 17.701], [1.46, 1.064, 16.905], [0.352, 1.732, 13.329], [8.161, 5.818, 16.347], [6.297, 2.256, 15.712], [3.505, 0.682, 17.774], [1.263, 4.404, 16.751], [8.312, 5.864, 18.628], [5.818, 3.426, 16.123], [4.576, 7.497, 17.35], [8.475, 0.378, 12.628], [6.501, 4.364, 16.838], [7.464, 8.021, 16.791], [4.095, 5.0, 15.645], [6.166, 1.688, 13.278], [9.622, 9.41, 16.97], [4.494, 3.768, 15.635], [6.844, 9.226, 16.479], [9.72, 1.0, 17.638], [5.627, 9.089, 15.788], [4.845, 9.941, 14.994]]}, "structure_after_r2SCAN": {"cell_angstrom": [10.5, 10.5, 30.0], "elements": "O Si Si Si O O O Si O O O O O O O Si O O Si Si O O Si O O Si O O Si O Si O Si O Si O O O Si O O O O O Si Si O O O Si O O O O Si O O Si O O O O O Si O Si O Si Si Si O O O O Hf O O O Hf Hf O Hf O Hf Hf O O Hf O O O O Hf O O O O Hf Hf O O O Hf O O Hf O O O O Hf O Hf Hf O O Hf Hf Hf O O O O O O O O O Hf O O Hf Hf Hf Hf O O O O Hf O O O O O O Ca O B O B O O Ca O Ca O O B Ca O O O B Ca Ca O B O O B", "tags": "000101011001010100111011011100010111100000010000100101010111101011000101121212111112222212121112122222221121222112121211212212111121221211222111111111111111111111111111111", "positions_angstrom": [[7.743, 0.365, 5.824], [9.655, 6.299, 8.443], [7.18, 1.645, 6.699], [8.389, 6.777, 11.332], [1.966, 5.513, 6.026], [2.915, 3.835, 10.05], [10.245, 7.582, 7.658], [2.366, 9.4, 10.593], [1.764, 0.328, 11.134], [6.762, 8.245, 5.63], [7.498, 1.3, 8.277], [9.783, -0.012, 10.369], [8.402, 5.485, 7.792], [3.545, 0.197, 15.31], [0.429, 5.288, 8.364], [9.156, 1.237, 13.683], [3.124, 0.401, 7.051], [3.268, 7.054, 7.788], [1.409, 8.048, 12.958], [3.654, 3.559, 11.504], [6.939, 6.058, 11.17], [9.973, 4.476, 6.073], [5.325, 6.208, 11.369], [5.23, 7.46, 12.402], [5.882, 6.712, 7.617], [10.25, 5.649, 13.522], [8.438, 8.378, 11.537], [7.17, 10.212, 10.393], [1.796, 0.036, 7.92], [5.55, 1.588, 6.5], [4.544, 6.226, 8.375], [1.492, 8.237, 11.31], [3.195, 3.532, 8.467], [9.272, 6.531, 9.996], [0.754, 2.97, 12.36], [8.073, 2.363, 14.007], [-0.104, 4.192, 12.881], [1.057, 1.199, 8.815], [6.973, 10.341, 8.826], [4.412, 6.795, 5.49], [4.245, 4.676, 7.993], [9.366, 8.758, 5.638], [4.045, 2.17, 8.576], [4.692, 2.398, 11.719], [7.913, 9.271, 6.219], [8.308, 4.665, 6.395], [7.144, 5.593, 5.591], [2.264, 9.379, 8.966], [2.324, 3.283, 12.483], [2.872, 6.86, 6.211], [5.365, 10.351, 8.468], [4.688, 6.567, 9.93], [7.734, 9.245, 7.868], [3.89, 9.322, 11.148], [6.051, 6.814, 6.005], [0.244, 2.497, 10.892], [7.751, 3.126, 6.369], [8.534, 9.932, 11.228], [0.457, 9.017, 13.752], [2.964, 8.343, 13.439], [1.085, 6.478, 13.208], [1.903, 3.441, 7.455], [8.962, 6.256, 12.754], [0.908, 4.65, 6.932], [4.464, 4.962, 11.936], [4.29, 8.748, 12.611], [0.64, 10.018, 6.949], [0.274, 8.526, 6.458], [4.538, 0.976, 7.618], [0.542, 1.023, 10.317], [1.712, 7.989, 5.82], [5.0, 9.9, 13.55], [8.174, 7.463, 20.443], [1.522, 5.809, 22.493], [9.439, 2.242, 20.196], [9.495, 2.313, 22.287], [2.841, 7.587, 20.551], [1.523, 9.309, 22.496], [3.818, 2.43, 20.152], [3.953, 5.868, 20.213], [7.87, 9.316, 18.796], [9.226, 5.707, 20.147], [0.185, 2.468, 18.538], [2.989, 9.308, 23.894], [5.653, 0.565, 22.792], [6.768, 2.316, 22.494], [4.241, 5.814, 22.31], [5.653, 7.563, 22.792], [9.157, 3.631, 16.23], [4.284, 0.562, 24.266], [5.29, 6.025, 18.63], [7.099, 4.065, 24.31], [6.74, 7.589, 19.088], [5.344, 4.13, 20.546], [2.793, 8.835, 18.297], [6.766, 9.314, 22.497], [8.09, 0.754, 20.314], [2.989, 2.307, 23.894], [8.246, 2.313, 23.874], [9.538, 7.563, 24.241], [7.097, 0.566, 24.309], [9.494, 5.812, 22.287], [2.988, 5.808, 23.892], [4.24, 9.313, 22.311], [0.158, 7.62, 20.703], [8.065, 1.882, 16.233], [1.841, 7.557, 24.31], [5.355, 9.285, 18.599], [1.841, 4.058, 24.31], [4.284, 7.559, 24.267], [0.409, 0.558, 22.775], [2.642, 5.967, 18.489], [9.393, 9.362, 20.177], [0.409, 4.058, 22.772], [3.026, 0.578, 19.962], [1.84, 0.558, 24.315], [6.507, 4.036, 18.872], [8.246, 5.812, 23.874], [1.456, 4.186, 18.737], [2.759, 4.216, 20.432], [9.539, 4.06, 24.243], [3.425, 6.029, 15.408], [9.536, 0.563, 24.242], [4.284, 4.062, 24.268], [5.421, 7.595, 20.651], [4.242, 2.315, 22.311], [5.473, 0.386, 20.671], [5.276, 2.188, 18.773], [3.967, 9.324, 20.17], [-0.028, 8.89, 18.501], [1.523, 2.307, 22.496], [1.375, 7.553, 19.085], [0.408, 7.559, 22.772], [8.244, 9.312, 23.874], [6.606, 0.53, 19.024], [6.768, 5.813, 22.495], [0.073, 5.909, 18.687], [8.092, 3.915, 20.153], [7.099, 7.563, 24.309], [5.653, 4.064, 22.793], [9.494, 9.313, 22.287], [9.352, 0.478, 15.074], [0.073, 0.541, 20.642], [0.133, 4.048, 20.56], [7.011, 10.369, 16.499], [2.838, 2.808, 18.371], [1.351, 0.283, 14.748], [9.933, 5.531, 15.117], [-0.212, 4.394, 16.03], [7.526, 2.367, 18.097], [0.114, 1.431, 17.608], [1.101, 0.997, 16.813], [0.207, 1.704, 13.286], [7.822, 5.734, 16.279], [6.019, 2.184, 15.539], [3.105, 0.664, 17.631], [0.969, 4.303, 16.588], [7.791, 5.793, 18.492], [5.485, 3.341, 15.928], [4.046, 7.362, 17.155], [8.402, 0.327, 12.555], [6.109, 4.304, 16.647], [7.049, 7.933, 16.668], [3.693, 4.828, 15.426], [5.991, 1.59, 13.21], [9.156, 9.305, 16.802], [4.159, 3.62, 15.407], [6.441, 9.135, 16.336], [9.363, 0.864, 17.554], [5.175, 8.997, 15.735], [4.522, 9.918, 14.921]]}, "run_times": ["melt and quench of 2 cells with the learned potential PET-MAD, 64 runs (171 atoms): 2,069 to 6,524 s each on 4 vCPUs (AMD EPYC, Intel Xeon).", "r²SCAN relaxation, 128 runs (171 atoms): 123 to 849 s each on 16 vCPUs (AMD EPYC, Intel Xeon).", "HSE06 single point, 4 runs (171 atoms): 473 to 707 s each on 16 vCPUs (AMD EPYC)."]}